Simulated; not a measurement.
{"formula": "YCuTe2", "space_group": "P3m1", "property": "dielectric response", "method": {"name": "r²SCAN perturbation theory for the field, and r²SCAN+rVV10 finite displacements for the vibrations, at 0 K", "program": "dft", "known_error": "In our tests against measurements, in r²SCAN, electronic permittivities over 5, in transition metals' compounds, were typically 16% too high (12 crystals), and static ones under 20 in those compounds were 13% off (10, mostly measured at room temperature)."}, "notes": ["In our tests on crystals that have gaps under 1.5 eV and no Pb or Bi, the electronic permittivity was up to 40% off.", "Our six compounds of Cu had electronic permittivities 15 to 38% too high.", "The indices and the reflectance, at normal incidence, hold well below the gap and above the vibrations, and the polarisability is by Clausius and Mossotti's relation. A single permittivity is a mean over directions, and the single index and the reflectance follow from the mean electronic permittivity. The principal indices are listed lowest first, and the birefringence is their spread.", "Tensors have x along a and y in the plane of a and b, and a Born tensor is that of the atom at its site's listed position, with a row for each direction of the field. An element's sites are numbered in the structure's order.", "The listed frequencies are harmonic, at Γ and transverse, with each degenerate set given once. Stability away from Γ wasn't calculated.", "The static permittivity is for a cell that keeps its shape, so it leaves out any part from a piezoelectric strain.", "The values leave out spin–orbit coupling.", "The remaining notes are on the crystal's structure and ground state.", "r²SCAN+rVV10 puts Cu's and Ag's filled d levels too high, so such a compound's gap is typically 0.6 to 1.1 eV too narrow, and can close.", "With spin–orbit coupling a gap in r²SCAN+rVV10 is usually too narrow, so it needn't be nearer the real one than the gap without."], "caution": "The crystal's structure or ground state is in some doubt; see the notes after the results.", "values": {"static_permittivity": 16.6, "electronic_permittivity": 10.8, "ionic_permittivity": 5.8, "refractive_index": 3.28, "principal_refractive_indices": [3.266, 3.294, 3.294], "birefringence": 0.028, "reflectance_below_the_gap": 0.284, "electronic_polarisability_Å3_per_formula_unit": 20.3, "static_permittivity_tensor": [[18.1, 0, 0], [0, 18.1, 0], [0, 0, 13.5]], "electronic_permittivity_tensor": [[10.8, 0, 0], [0, 10.8, 0], [0, 0, 10.7]], "born_charges_e": [{"site": "Y", "mean": 3.8, "tensor": [[4.25, 0, 0], [0, 4.25, 0], [0, 0, 2.9]]}, {"site": "Cu", "mean": 0.88, "tensor": [[0.76, 0, 0], [0, 0.76, 0], [0, 0, 1.11]]}, {"site": "Te1", "mean": -2.4, "tensor": [[-2.41, 0, 0], [0, -2.41, 0], [0, 0, -2.39]]}, {"site": "Te2", "mean": -2.28, "tensor": [[-2.61, 0, 0], [0, -2.61, 0], [0, 0, -1.63]]}], "infrared_active_frequencies_cm-1": [70, 111, 134, 155, 165, 188], "permittivity_that_each_adds": [0.37, 0.27, 3.43, 0.0, 1.06, 0.66], "other_optical_frequencies_cm-1": [], "highest_polar_longitudinal_frequency_cm-1": 205}, "structure": {"cell": {"a": 4.323, "c": 6.856}, "sites": [["Y", "1a", 0, 0, 0], ["Cu", "1b", "1/3", "2/3", 0.3732], ["Te", "1b", "1/3", "2/3", 0.7523], ["Te", "1c", "2/3", "1/3", 0.2771]], "relaxed_in": "r²SCAN+rVV10", "starting_structure": "a calculated one from the Open Quantum Materials Database"}, "ground_state": {"method": "r²SCAN+rVV10", "program": "dft", "energy_above_hull_meV_per_atom": 29, "magnetic_order": "none"}, "notes_on_the_results": {"notes": ["Of the 5.80 that the ions add to the mean permittivity, 3.43 comes from the vibration at 134 cm⁻¹ (kinetic energy 64% Y and 33% Te), 1.06 from that at 165 cm⁻¹ (51% Cu and 45% Te) and 0.66 from that at 188 cm⁻¹ (63% Y and 36% Te). The lowest vibration that adds 0.1 or more is at 70 cm⁻¹ (59% Te, 30% Cu and 11% Y), and adds 0.37. The polar vibrations' mean frequency, weighted by what each adds and taken over inverse squares, is 129 cm⁻¹.", "The lowest optical vibration's kinetic energy is 59% Te, 30% Cu and 11% Y, and the highest one's 63% Y and 36% Te.", "The remaining notes are on the crystal's structure and ground state.", "Another structure of this formula, one from the Materials Project in space group P2/m, lies 7 meV per atom below the crystal."]}, "run_times": {"this_property": ["r²SCAN+rVV10 finite-difference Γ-point phonons with their ground state (4 atoms, 196 k-points): 17 s on 16 vCPUs (AMD EPYC).", "r²SCAN DFPT permittivity and Born charges with their ground state (4 atoms, 196 k-points, 700-point k-mesh for the density and further k-points of its own for the field's response): 65 s on 4 vCPUs (AMD EPYC).", "Together these used 8.9 vCPU-minutes."]}}